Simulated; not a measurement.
{"formula": "LaRuZnGa2", "space_group": "P4/mmm", "property": "Mössbauer parameters", "of": {"nucleus": "99Ru"}, "method": {"name": "r²SCAN", "program": "dft", "known_error": "In our tests its isomer shifts missed 11 measured ones by 0.06 mm/s on average, of a range of 1.9."}, "notes": ["The parameters are for atoms at rest. Velocities are for the γ ray of 89.4 keV. The coupling is eQVzz, for the excited level's tabulated quadrupole moment Q of +231 mb (Stone, IAEA, INDC(NDS)-0833, 2021).", "The isomer shift is against Ru metal, from the density at the nucleus by a straight line that is fitted to the measured shifts of 11 sites. Four of those are complex ions, which we calculated in salts of our own choice. We haven't compared this nucleus's calculated couplings with measured ones."], "caution": "Some of these results are doubtful; see the notes after them.", "values": {"sites": {"Ru": {"isomer_shift_mm_per_s": -0.23, "quadrupole_coupling_mm_per_s": -0.05, "Vzz_1e21_V_per_m2": -0.61, "asymmetry": 0, "Vzz_axis": "along c (towards a neighbouring Zn)"}}}, "structure": {"cell": {"a": 4.708, "c": 4.784}, "sites": [["La", "1a", 0, 0, 0], ["Ru", "1d", 0.5, 0.5, 0.5], ["Zn", "1c", 0.5, 0.5, 0], ["Ga", "2e", 0, 0.5, 0.5]], "relaxed_in": "r²SCAN", "starting_structure": "a calculated one from the Alexandria database"}, "ground_state": {"method": "r²SCAN", "program": "dft", "energy_above_hull_meV_per_atom": 86, "magnetic_order": "none"}, "notes_on_the_results": {"notes": ["At Ru, a coarser mesh of k-points changes the quadrupole coupling by 0.01 mm/s.", "By Löwdin's projections, Ru's d orbitals hold 7.71 electrons, and dxy + dx²−y² − (dxz + dyz)/2 − dz² is −0.19, with z along the axis of Vzz. These counts move charge from anions to cations, so they compare only between sites with like neighbours, and to about 0.03 electron. A positive imbalance makes Vzz more positive, but uneven p orbitals, which aren't counted, often outweigh it."]}, "run_times": {"this_property": ["r²SCAN single point with electric field gradients, 2 runs (5 atoms): 38 s (1,764 k-points) and 63 s (3,718 k-points) on 4 vCPUs (Intel Xeon).", "r²SCAN single point (5 atoms, 864 k-points): 10 s on 4 vCPUs (AMD EPYC).", "Together these used 7.4 vCPU-minutes."]}}